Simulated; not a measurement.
{"formula": "Pb4ZrTi3O12", "space_group": "I4mm", "property": "core-level shift in X-ray photoemission", "of": {"line": "Ti 2p", "reference": "titanium, in space group 194"}, "method": {"name": "r²SCAN without spin–orbit coupling, with a core electron taken out of one atom in a supercell of 80 atoms, and the valence electrons relaxed (ΔSCF). Our own script subtracts the reference crystal's result", "program": "VASP 6.6.1, with our DFT code and pydefect 0.10.1 for a charged supercell's images", "known_error": "In our tests on 16 lines of oxides with a gap, 11 shifts were 0.4 to 1.5 eV above the measured ones, by 1.1 on average, and the others, which were Ti's and those of the narrow-gap Bi₂O₂Se, were up to 0.8 below them."}, "notes": ["The hole leaves the supercell charged. The screening part includes a correction of +0.34 eV for its periodic images, with the electrons' permittivity of 5.7 to 6.0 that our DFT code gives in r²SCAN.", "Counted from the valence band's top, as the known error's measurements of such crystals are too, a shift tells as much of that top as of the atom's charge. Counted from the Fermi level, as most spectra are, the line would lie higher by up to that top's real distance from the conduction band. The top is r²SCAN's, whose error differs between kinds of state, so a small shift between two crystals with unlike tops may be the functional's.", "The sites of Ti are numbered as the structure lists them, and a value without a site is the mean over its atoms.", "A positive shift is a higher binding energy than the reference's. The initial-state part is from the level's depth in the ground state, and the screening part is positive where the hole is screened less well than in the reference. Satellites, vibrations and surfaces are left out.", "The level's depth is from the crystal's own cell, and the screening part from two runs of the supercell with the same settings, with the hole and without. There the hole's atom is a species of its own, and the others may have softer PAW files.", "The reference was calculated at its measured structure.", "The remaining notes are on the crystal's structure and ground state.", "The gap in r²SCAN is typically 20 to 30% too narrow, by our tests."], "structure": {"cell": {"a": 7.869, "c": 8.669}, "sites": [["Pb", "8c", 0.241, 0.241, 0], ["Zr", "2a", 0, 0, 0.2853], ["Ti", "2a", 0, 0, 0.7703], ["Ti", "4b", 0, 0.5, 0.2744], ["O", "2a", 0, 0, 0.0594], ["O", "2a", 0, 0, 0.5675], ["O", "4b", 0, 0.5, 0.0734], ["O", "8d", 0.2482, 0, 0.8185], ["O", "8d", 0.2601, 0, 0.3261]], "relaxed_in": "r²SCAN", "starting_structure": "an ordered model of a disordered alloy, made by putting other elements into a structure from the Materials Project or the Crystallography Open Database and relaxing it with the learned potential PET-OMat"}, "values": {"binding_energy_from_the_valence_band_top_eV": 455.61, "binding_energy_shift_eV": 1.81, "initial_state_part_eV": 0.06, "screening_part_eV": 1.76, "binding_energy_from_the_valence_band_top_by_site_eV": {"Ti1": 455.73, "Ti2": 455.56}, "binding_energy_shift_by_site_eV": {"Ti1": 1.93, "Ti2": 1.76}, "initial_state_part_by_site_eV": {"Ti1": 0.22, "Ti2": -0.03}, "screening_part_by_site_eV": {"Ti1": 1.71, "Ti2": 1.79}, "counted_from": "the valence band's top", "reference_counted_from": "the Fermi level"}, "ground_state": {"method": "r²SCAN", "program": "our DFT code", "energy_above_hull_meV_per_atom": 17, "magnetic_order": "none"}, "run_times": {"this_property": ["Our DFT code, r²SCAN DFPT permittivity and Born charges with their ground state (20 atoms, 4×4×4 k-mesh, further k-points of its own for the field's response): 15 s on 16 vCPUs (AMD EPYC).", "pydefect, image-charge correction: 1 s on 4 vCPUs (Intel Xeon).", "Its runs, timed or not, include those on its reference."]}}